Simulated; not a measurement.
{"capacitor": "A film of tetragonal (P4mm) PbZr₀.₅Ti₀.₅O₃ (001), 17 cation planes thick, ending in (Zr,Ti)O₂, at the polar bulk's lattice, between Co-ended CoAl(001) electrodes", "model": "It's a periodic stack at 0 K, which starts as one domain with abrupt, coherent interfaces, though the search may move their outermost anions. One slab of the electrode joins the film's top to the next image's bottom, which shorts the capacitor. The cell's area is 31.8 Å², each plane has 2 of the film's cations, and the electrodes are strained onto it. The alloy is one ordered arrangement, with the same composition in every layer, so its gap can differ from a random alloy's. All but three planes at each face of the film move sideways as one, so in its middle the octahedra can't tilt, nor the film polarise in its plane. Each electrode is centred on the fourfold axis of a simple perovskite's cell, and the stack is held to whatever symmetry it has.", "method": "Plane-wave PAW DFT in VASP 6.6.1 at 520 eV, with 3 irreducible k-points, Gaussian smearing of 0.15 eV and no spin. For each face the learned potential PET-MAD proposed structures, from the registries that keep a simple perovskite's fourfold axis, at one orientation of the electrode. The whole stack's atoms and its third cell vector were then relaxed in r²SCAN+rVV10, with PET-MAD proposing the steps. Every other method is a single point on that structure. A barrier is the distance from the Fermi level to the film's band edge, extrapolated to its outermost cations along the straight line of the electrostatic potential at its middle's atoms, whose slope is the field. In a polar (001) fluorite that line is fitted with a tail from each face, which falls to 31% a plane, so its field is the one that the middle would have without the faces' distortions. r²SCAN+rVV10's edges are those of a crystal that repeats the film's middle, on a Γ-centred mesh and without spin–orbit coupling. Each other method's edges are those, moved by its difference from r²SCAN+rVV10 in the bulk. r²SCAN+rVV10, PBEsol, LDA and RPBE, whose gaps are too small, are each self-consistent in the whole stack. The values with HSE06's edges keep r²SCAN+rVV10's potential and Fermi level in the stack. HSE06's shift of the bulk's edges is calculated with the PAW file Pb_d, and everything else with Pb_d_GW. The polarisation is the Berry phase of the crystal that repeats the middle, and the displacement field adds the electrons' response to the film's field, by PBEsol's optical permittivity. A layer's offset is null where it lacks a fifth or more of the bulk's anions. A contact is a pair within 1.2 times the sum of its covalent radii, and isn't a bond where anions lie between two metals.", "known_errors": "These ideal interfaces miss our marks against measured ones, which are rough, oxidised and full of defects. Our 52 barriers with HSE06's edges are a mean of 0.6 eV (28%) off, counting three that we couldn't calculate as wholly wrong, and their changes between electrodes 0.47 eV (94%), with 71% of signs right. In GaN the Fermi level always came out too near the valence band, by up to 1.2 eV. In our own tests, HSE06 in the whole stack differed from its edges alone by a mean of 0.15 eV, and by up to 0.7 (25%). An electrode twice as thick moved two stacks' barriers by up to 0.07 eV (3%), and Quantum ESPRESSO matched VASP's PBEsol barriers to a mean of 0.01 eV (under 1%). The barriers' changes on switching also miss our mark. Eight are a mean of 0.7 eV (130%) from measured ones, which is worse than guessing no change. SrRuO₃'s screening length on BaTiO₃ is 2.1 and 3.4 times two measured ones. An electrode twice as thick moved two stacks' changes by 0.05 eV (14 and 10%). Faces of nearly the same energy can have very different barriers, and the search can miss a lower one. Between HfO₂, Hf₀.₅Zr₀.₅O₂ and ZrO₂ on one electrode, beyond the usual shift between those films, 30% of the barriers differed by over 0.25 eV (14% of their mean), and the worst by 2.5 eV, which can reverse the change on switching. So such a difference may come from the face that was found, and not from the film or electrode.", "numerical_checks": "The relaxation took 7 DFT points, and left a largest force of 0.015 eV/Å. A single point with spin ended with moments of up to 1.24 µB, on Co, and an energy 0.192 eV a cell lower. A finer k-mesh moves PBEsol's barriers by up to 0.024 eV (1.0% of its gap), and the voltage across the film from -1.132 to -1.160 V (by 2%). Spin moves r²SCAN+rVV10's barriers by up to 0.473 eV (16.9% of its gap), and the voltage across the film from -1.317 to -0.858 V (by 35%).", "doubts": ["Some of these results are doubtful; see the notes after them."], "the_film's_bulk": {"lattice": "stress-free", "atoms_in_its_cell": 10, "that_cell's_r²SCAN+rVV10_edges_A": [5.64, 5.64, 4.257], "angles_deg": [90.0, 90.0, 90.0], "gaps_eV": {"r²SCAN+rVV10": 2.8, "PBEsol": 2.39, "LDA": 2.34, "RPBE": 2.49, "TASK": 3.41, "HSE06": 3.51}, "the_polar_phase's_r²SCAN+rVV10_polarisation_across_the_film_uC_per_cm2": 84.5, "its_PBEsol_optical_permittivity": 6.25}, "the_electrodes": {"crystal": "CsCl-type CoAl", "face": "Co-ended CoAl(001)", "r²SCAN+rVV10_bulk_a_b_c_A": [2.817, 2.817, 2.817], "principal_strains_to_fit_the_film_percent": [0.1, 0.1], "atomic_planes": 7, "atoms_in_its_first_plane": {"Co": 4}}, "on_switching": {"about": "The downward state is the upward one inverted. Each electrode keeps one registry in both polarities, but its bonding can change. The effective screening length is ε₀ times the barrier's change over the displacement field's, and is negative where that bonding outweighs the imperfect screening.", "either_electrode": {"electron_barrier_with_the_polarisation_pointing_away_less_towards_it_eV": {"r²SCAN+rVV10": 1.32, "PBEsol": 1.13, "LDA": 1.13, "RPBE": 1.18, "the_methods_agree_in_sign": "yes", "PBEsol_on_a_finer_k-mesh": 1.16, "r²SCAN+rVV10_with_spin": 0.86}, "r²SCAN+rVV10_effective_screening_length_A": 0.079}}, "polarised_upwards": {"outcome": "It stays polar, with 90% of the bulk's polarisation across its middle.", "between_the_outermost_cation_planes_A": 33.7, "barriers_at_the_bottom_and_top_eV": {"HSE06's edges on r²SCAN+rVV10's line-up": {"for_electrons": [1.75, 0.43], "for_holes": [1.78, 3.1]}, "r²SCAN+rVV10": {"for_electrons": [1.44, 0.13], "for_holes": [1.38, 2.69]}, "PBEsol": {"for_electrons": [1.15, 0.01], "for_holes": [1.26, 2.4]}, "LDA": {"for_electrons": [1.1, -0.02], "for_holes": [1.25, 2.38]}, "RPBE": {"for_electrons": [1.2, 0.02], "for_holes": [1.3, 2.48]}, "PBEsol_on_a_finer_k-mesh": {"for_electrons": [1.15, -0.01], "for_holes": [1.26, 2.42]}, "r²SCAN+rVV10_with_spin": {"for_electrons": [0.97, 0.11], "for_holes": [1.85, 2.71]}}, "upward_field_in_the_film_MV_per_cm": {"r²SCAN+rVV10": -3.9, "PBEsol": -3.4, "LDA": -3.3, "RPBE": -3.5}, "r²SCAN+rVV10_in_the_middle": {"upward_polarisation_of_its_structure_at_no_field_uC_per_cm2": 75.8, "upward_displacement_field_uC_per_cm2": 73.6, "strain_across_the_film_percent": -0.7}, "r²SCAN+rVV10_cation_planes_from_the_bottom": {"height_A": [0.0, 2.26, 4.2, 6.51, 8.43, 10.74, 12.65, 14.96, 16.88, 19.19, 21.11, 23.42, 25.33, 27.64, 29.56, 31.86, 33.7], "cations'_offset_above_their_layer's_anions_A": [0.32, 0.39, 0.32, 0.42, 0.32, 0.42, 0.32, 0.42, 0.32, 0.42, 0.32, 0.42, 0.32, 0.42, 0.32, 0.41, 0.28], "that_offset_in_the_bulk_A": [0.36, 0.48, 0.36, 0.48, 0.36, 0.48, 0.36, 0.48, 0.36, 0.48, 0.36, 0.48, 0.36, 0.48, 0.36, 0.48, 0.36], "states_at_the_Fermi_level_per_eV_and_cation": [0.061, 0.0087, 0.003, 0.00022, 8.2e-05, 6.5e-06, 3.6e-06, 3e-07, 3.2e-07, 5.2e-07, 1.4e-06, 1.1e-05, 6.6e-05, 0.00029, 0.0033, 0.0076, 0.12], "cations'_mean_Bader_charge_e": [2.37, 1.41, 2.46, 1.4, 2.46, 1.4, 2.46, 1.4, 2.46, 1.4, 2.46, 1.4, 2.46, 1.4, 2.46, 1.39, 2.1]}, "r²SCAN+rVV10_interfaces": {"bottom": {"outermost_cations_to_the_electrode's_first_plane_A": 2.18, "that_plane's_buckling_A": 0.0, "outermost_non-metals'_heights_beyond_those_cations_A": {"O": [0.32, 0.32, 0.32, 0.32]}, "contacts_from_the_film_to_the_electrode": [{"pair": "O–Co", "per_nm2": 12.6, "shortest_and_mean_A": [1.86, 1.86]}, {"pair": "Zr–Co", "per_nm2": 12.6, "shortest_and_mean_A": [2.94, 2.94]}, {"pair": "Ti–Co", "per_nm2": 12.6, "shortest_and_mean_A": [2.97, 2.97]}, {"pair": "Zr–Al", "per_nm2": 3.1, "shortest_and_mean_A": [3.42, 3.42]}], "Bader_charge_of_the_electrode's_nearer_half_e_per_nm2": 2.18, "outermost_non-metals'_mean_Bader_charges_e": {"O": -1.21}, "search": "Of 8 structures relaxed on PET-MAD, no other was distinct and low enough to try in DFT."}, "top": {"outermost_cations_to_the_electrode's_first_plane_A": 1.69, "that_plane's_buckling_A": 0.0, "outermost_non-metals'_heights_beyond_those_cations_A": {"O": [-0.28, -0.28, -0.28, -0.28]}, "contacts_from_the_film_to_the_electrode": [{"pair": "O–Co", "per_nm2": 12.6, "shortest_and_mean_A": [1.97, 1.97]}, {"pair": "Ti–Co", "per_nm2": 12.6, "shortest_and_mean_A": [2.58, 2.58]}, {"pair": "Zr–Co", "per_nm2": 12.6, "shortest_and_mean_A": [2.65, 2.65]}, {"pair": "Zr–Al", "per_nm2": 3.1, "shortest_and_mean_A": [3.01, 3.01]}, {"pair": "Ti–Al", "per_nm2": 3.1, "shortest_and_mean_A": [3.02, 3.02]}], "Bader_charge_of_the_electrode's_nearer_half_e_per_nm2": -0.38, "outermost_non-metals'_mean_Bader_charges_e": {"O": -1.25}, "search": "Of 8 structures relaxed on PET-MAD, no other was distinct and low enough to try in DFT."}}, "r²SCAN+rVV10_structure": {"formula": "Ti9O52Zr9Pb16Co16Al12", "cell_A": [[5.64, 0.0, 0.0], [0.0, 5.64, 0.0], [-2.82, 2.82, 45.868]], "only_these_atoms_are_printed": "those from 0.7 Å inside the outermost cations' planes to 3.7 Å outside", "atoms_x_y_z_A": "Al 0.00 2.82 -3.55; Al 2.82 2.82 -3.51; Al 0.00 0.00 -3.51; Al 2.82 0.00 -3.47; Co 4.25 4.20 -2.18; Co 4.25 1.44 -2.18; Co 1.38 4.20 -2.18; Co 1.38 1.44 -2.18; O 1.36 4.18 -0.32; O 1.36 1.46 -0.32; O 4.28 1.46 -0.32; O 4.28 4.18 -0.32; Zr 2.82 0.00 -0.05; Ti 0.00 2.82 0.05; O 1.36 4.18 33.42; O 1.36 1.46 33.42; O 4.28 1.46 33.42; O 4.28 4.18 33.42; Zr 2.82 0.00 33.69; Ti 0.00 2.82 33.71; Co 1.38 1.44 35.38; Co 1.38 4.20 35.38; Co 4.26 1.44 35.38; Co 4.26 4.20 35.38; Al 2.82 2.82 36.68; Al 0.00 0.00 36.68; Al 2.82 0.00 36.69; Al 0.00 2.82 36.73"}}, "notes_on_the_results": {"doubts": ["In this stack, spin moves r²SCAN+rVV10's barriers by up to 0.473 eV (16.9% of its gap), and the voltage across the film from -1.317 to -0.858 V (by 35%).", "In this stack, in r²SCAN+rVV10 a band edge at a face is within 0.3 eV of the Fermi level or past it, so carriers may spill into the film and screen it more than they would with the true gap."]}, "run_times": ["r²SCAN+rVV10 relaxation of the film's bulk crystal in VASP (10 atoms): 1,257 s on 32 vCPUs (AMD EPYC).", "r²SCAN+rVV10, PBEsol, LDA, RPBE, TASK band edges of the film's bulk crystal in VASP (10 atoms): 85 s on 32 vCPUs (Intel Xeon).", "r²SCAN+rVV10, HSE06 band edges of the film's bulk crystal in VASP (10 atoms): 693 s on 32 vCPUs (Intel Xeon).", "r²SCAN+rVV10 Berry phases and PBEsol optical permittivity of the film's bulk crystal in VASP (10 atoms): 936 s on 32 vCPUs (AMD EPYC).", "r²SCAN+rVV10 relaxation of an electrode's bulk crystal in VASP (2 atoms): 168 s on 16 vCPUs (AMD EPYC).", "search for an interface's structure with the learned potential PET-MAD, 2 runs (64 atoms): 24 to 29 s each on 8 vCPUs (AMD EPYC, Intel Xeon).", "first relaxation of a capacitor with the learned potential PET-MAD (114 atoms): 14 s on 8 vCPUs (AMD EPYC).", "r²SCAN+rVV10 relaxation of a capacitor in VASP, with steps from PET-MAD (114 atoms): 3,051 s on 32 vCPUs (AMD EPYC).", "r²SCAN+rVV10 single point of a capacitor in VASP, with Bader charges by critic2 (114 atoms): 794 s on 32 vCPUs (AMD EPYC).", "PBEsol, LDA, RPBE single points of a capacitor in VASP (114 atoms): 952 s on 32 vCPUs (AMD EPYC).", "PBEsol single point of a capacitor in VASP (114 atoms): 1,012 s on 32 vCPUs (AMD EPYC).", "r²SCAN+rVV10 single point of a capacitor with spin in VASP (114 atoms): 3,205 s on 32 vCPUs (AMD EPYC).", "single points of a capacitor in VASP, with no result: 1,349 s on 32 vCPUs (Intel Xeon).", "r²SCAN+rVV10 band edges and Berry phase of a crystal that repeats the film's middle in VASP (10 atoms): 123 s on 32 vCPUs (AMD EPYC)."]}